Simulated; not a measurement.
{"material": "amorphous Mg₀.₉P₀.₁O₁.₁₅ on Si", "family": "amorphous insulators on silicon, germanium and other cubic channels", "design": {"channel": "Si", "host": "Mg", "guest": "P", "share": 0.1, "nitrogen": 0}, "what": "one periodic stack of amorphous Mg₀.₉P₀.₁O₁.₁₅ and Si(001), with two interfaces", "formula": "Mg59O90P6Si88", "method": "A stack is periodic, with two abrupt interfaces on Si(001), and has no native oxide, interlayer, hydrogen or fixed charge. The insulator has just enough extra anions to take the electrons of the faces' cut bonds. The insulator was melted and quenched between the faces by the learned potential PET-MAD, with every mass set to 25 u, under restraints that keep the channel whole, its back bonds free of anions, the anions apart and the film unpolarised. Then r²SCAN relaxed it for up to about eight steps at one k-point, with the channel's inner planes held, and lined up the two sides by the potentials at their atoms. The insulator's edges are medians over 6 cells of the glass alone, which PET-MAD quenched and r²SCAN relaxed. They are from PBE0 with 1/ε∞ of exact exchange, in one snapshot of PET-MAD's zero-point and 300 K vibrations. The channel's edges are HSE06's at r²SCAN's lattice, with the valence edge raised as spin–orbit coupling raises r²SCAN's. The code is our DFT code, but for the channel's lattice and spin–orbit shift and the glass's ε∞, which are VASP's.", "check_against_measurements": {"summary": "This method failed its check, against internal photoemission from one group on 12 channels and photoemission from seven groups on silicon. Between channels, a change in the insulator's conduction edge over the channel's valence edge was 0.68 eV off (root mean square), where 0.5 was allowed and predicting no change gives 0.70. A change of insulator was 0.69 eV off for electrons, against 0.64, and 0.87 for holes, against 0.92. Without silica, both were about twice as far off as predicting no change. Against internal photoemission, the conduction edges of insulators other than silica lay 0.5 eV too low on silicon, on average, and 0.5 eV too high on germanium. Barriers for holes were 0.7 eV too high on average, and Al₂O₃'s and HfO₂'s on silicon 0.9 to 2.3 eV too high. Nine of the alloy channels weren't compared, SiGe among them. The channel's gap, which the barrier for electrons subtracts, is unchecked, as are the density, the permittivity and the bonds.", "properties": {}}, "caveats": ["The potential feels no long-range field, and it sets where the ions near the interface end up, and so the interface's dipole. Melting eight pairs again in r²SCAN moved their mean barriers by up to 0.7 eV, and the standard errors leave that out.", "A stack has a gap if r²SCAN gives it over 0.3 eV at its one k-point. The others are averaged in, and the mean is unsound if they are the majority.", "By our own rule, a cell is partly crystallised if its cations' strongest Bragg peak is over half a perfect crystal's. Glassy ones have 0.15 to 0.4 of it, and some lie between.", "The hybrid's gaps of these glasses can miss those of real films by about 2 eV either way. Silica's is 9.9 eV against a measured 8.9 (Afanas'ev and Stesmans, 2000)."], "against_photoemission": "This very pair wasn't compared. In the check's MgO on Si, the insulator's conduction edge over the channel's valence edge is 0.80 eV below one group's measured value, and the barrier for holes is 0.31 eV above what follows from that group's gap of the insulator. This design may miss by another amount.", "this_stack": {"electron_barrier_ev": 1.648, "hole_barrier_ev": 3.513, "r2scan_gap_at_one_k_point_ev": 1.127}, "mean_of_all_stacks": {"electron_barrier_ev": 1.872, "hole_barrier_ev": 3.289, "percent_with_a_gap": 60.0}, "partly_crystallised": false, "strongest_bragg_peak_of_the_cations": 0.211, "mean_atom_of_the_channel_faces": {"bonds_to_insulator_anions": 2.0, "bonds_to_insulator_cations": 0.188, "bonds_along_the_face": 0.0, "share_with_under_four_bonds": 0.0}, "largest_force_left_ev_angstrom": 0.112, "quench_ps": 14.1, "structure_from_learned_potential": {"lattice_angstrom": [[10.88, 0.0, 0.0], [0.0, 10.88, 0.0], [0.0, 0.0, 31.848]], "sites_fractional": [["Si", 0.0358, 0.0553, 0.4299], ["Si", 0.2472, 0.2525, 0.4138], ["Si", 0.0277, 0.5044, 0.4255], ["Si", 0.2241, 0.7196, 0.4328], ["Si", 0.5252, 0.0213, 0.4281], ["Si", 0.7205, 0.2325, 0.423], ["Si", 0.444, 0.4528, 0.435], ["Si", 0.7488, 0.7461, 0.4356], ["Si", 0.1242, 0.3808, 0.3758], ["Si", 0.3808, 0.1166, 0.3821], ["Si", 0.1278, 0.8819, 0.3919], ["Si", 0.3716, 0.6191, 0.3897], ["Si", 0.6052, 0.3761, 0.3862], ["Si", 0.8753, 0.1278, 0.3847], ["Si", 0.6324, 0.8737, 0.3883], ["Si", 0.8798, 0.6303, 0.388], ["Si", 0.9949, 0.2494, 0.3396], ["Si", 0.2487, 0.9936, 0.3426], ["Si", 0.0033, 0.7564, 0.3447], ["Si", 0.2561, 0.5076, 0.3397], ["Si", 0.498, 0.2489, 0.3402], ["Si", 0.7523, 0.9974, 0.3427], ["Si", 0.5004, 0.7481, 0.3456], ["Si", 0.7469, 0.502, 0.345], ["Si", 0.125, 0.125, 0.2989], ["Si", 0.375, 0.375, 0.2989], ["Si", 0.125, 0.625, 0.2989], ["Si", 0.375, 0.875, 0.2989], ["Si", 0.625, 0.125, 0.2989], ["Si", 0.875, 0.375, 0.2989], ["Si", 0.625, 0.625, 0.2989], ["Si", 0.875, 0.875, 0.2989], ["Si", 0.0, 0.0, 0.2562], ["Si", 0.25, 0.25, 0.2562], ["Si", 0.0, 0.5, 0.2562], ["Si", 0.25, 0.75, 0.2562], ["Si", 0.5, 0.0, 0.2562], ["Si", 0.75, 0.25, 0.2562], ["Si", 0.5, 0.5, 0.2562], ["Si", 0.75, 0.75, 0.2562], ["Si", 0.125, 0.375, 0.2135], ["Si", 0.375, 0.125, 0.2135], ["Si", 0.125, 0.875, 0.2135], ["Si", 0.375, 0.625, 0.2135], ["Si", 0.625, 0.375, 0.2135], ["Si", 0.875, 0.125, 0.2135], ["Si", 0.625, 0.875, 0.2135], ["Si", 0.875, 0.625, 0.2135], ["Si", 0.0, 0.25, 0.1708], ["Si", 0.25, 0.0, 0.1708], ["Si", 0.0, 0.75, 0.1708], ["Si", 0.25, 0.5, 0.1708], ["Si", 0.5, 0.25, 0.1708], ["Si", 0.75, 0.0, 0.1708], ["Si", 0.5, 0.75, 0.1708], ["Si", 0.75, 0.5, 0.1708], ["Si", 0.125, 0.125, 0.1281], ["Si", 0.375, 0.375, 0.1281], ["Si", 0.125, 0.625, 0.1281], ["Si", 0.375, 0.875, 0.1281], ["Si", 0.625, 0.125, 0.1281], ["Si", 0.875, 0.375, 0.1281], ["Si", 0.625, 0.625, 0.1281], ["Si", 0.875, 0.875, 0.1281], ["Si", 0.9983, 0.9999, 0.0863], ["Si", 0.2509, 0.2539, 0.0851], ["Si", 0.9989, 0.5003, 0.0839], ["Si", 0.2542, 0.7495, 0.0873], ["Si", 0.503, 0.9941, 0.0849], ["Si", 0.7506, 0.2521, 0.0841], ["Si", 0.5047, 0.4928, 0.0864], ["Si", 0.7505, 0.7527, 0.083], ["Si", 0.1276, 0.379, 0.0406], ["Si", 0.3801, 0.1255, 0.045], ["Si", 0.1295, 0.876, 0.0464], ["Si", 0.3817, 0.6216, 0.0475], ["Si", 0.6245, 0.3755, 0.0393], ["Si", 0.877, 0.1243, 0.0426], ["Si", 0.6225, 0.8721, 0.0375], ["Si", 0.879, 0.6295, 0.0393], ["Si", 0.023, 0.2285, 0.0008], ["Si", 0.2326, 0.0219, 0.0052], ["Si", 0.0361, 0.7366, 0.0008], ["Si", 0.246, 0.5245, 0.002], ["Si", 0.521, 0.2201, 0.9992], ["Si", 0.7374, 0.0196, 0.9985], ["Si", 0.5051, 0.7213, 0.9983], ["Si", 0.7293, 0.5256, 0.9989], ["O", 0.9462, 0.0182, 0.7993], ["Mg", 0.2876, 0.1495, 0.7341], ["O", 0.9046, 0.9996, 0.8774], ["Mg", 0.0385, 0.3445, 0.8254], ["O", 0.6352, 0.1269, 0.9881], ["O", 0.8838, 0.3043, 0.7907], ["Mg", 0.5213, 0.8164, 0.6722], ["Mg", 0.3794, 0.6105, 0.9129], ["Mg", 0.5791, 0.0281, 0.617], ["Mg", 0.5843, 0.6157, 0.4988], ["Mg", 0.1344, 0.6186, 0.7653], ["O", 0.1172, 0.6162, 0.4403], ["O", 0.5339, 0.8875, 0.7314], ["O", 0.3033, 0.654, 0.5841], ["O", 0.2394, 0.9926, 0.7095], ["Mg", 0.4961, 0.2895, 0.7944], ["O", 0.5092, 0.7564, 0.5295], ["O", 0.7197, 0.505, 0.518], ["O", 0.9201, 0.7624, 0.648], ["Mg", 0.7223, 0.5532, 0.577], ["O", 0.6731, 0.9229, 0.655], ["O", 0.0468, 0.7806, 0.752], ["O", 0.4673, 0.1604, 0.8364], ["O", 0.4543, 0.2329, 0.954], ["Mg", 0.46, 0.736, 0.5904], ["O", 0.5565, 0.6439, 0.7729], ["Mg", 0.0927, 0.2503, 0.9062], ["O", 0.2287, 0.2513, 0.6878], ["Mg", 0.7612, 0.3612, 0.8357], ["Mg", 0.5267, 0.5146, 0.6464], ["O", 0.7853, 0.5391, 0.8601], ["O", 0.9744, 0.6819, 0.8544], ["Mg", 0.5837, 0.2457, 0.6995], ["O", 0.4407, 0.2418, 0.7397], ["O", 0.7922, 0.7316, 0.9], ["O", 0.5966, 0.2598, 0.5404], ["Mg", 0.1977, 0.7321, 0.5426], ["O", 0.7652, 0.1816, 0.6136], ["Mg", 0.3917, 0.6853, 0.7466], ["O", 0.9877, 0.05, 0.4775], ["O", 0.7788, 0.3081, 0.4615], ["O", 0.8599, 0.4729, 0.6041], ["Mg", 0.8544, 0.1418, 0.6643], ["O", 0.9813, 0.2711, 0.9543], ["O", 0.9783, 0.4328, 0.4668], ["Mg", 0.233, 0.7968, 0.9472], ["O", 0.2668, 0.7459, 0.4803], ["Mg", 0.3515, 0.259, 0.6414], ["Mg", 0.0806, 0.0175, 0.5288], ["O", 0.5304, 0.5815, 0.8845], ["O", 0.7873, 0.2653, 0.8846], ["Mg", 0.9339, 0.8466, 0.703], ["O", 0.589, 0.0387, 0.8889], ["O", 0.6689, 0.6216, 0.445], ["Mg", 0.2535, 0.4927, 0.5991], ["O", 0.0325, 0.4131, 0.8829], ["O", 0.6387, 0.0097, 0.5554], ["Mg", 0.2647, 0.1456, 0.8404], ["O", 0.403, 0.447, 0.8077], ["O", 0.2377, 0.7138, 0.8931], ["Mg", 0.2873, 0.9836, 0.5914], ["Mg", 0.5495, 0.5478, 0.8259], ["Mg", 0.3792, 0.8625, 0.5037], ["O", 0.2611, 0.2003, 0.9011], ["O", 0.7799, 0.7449, 0.8206], ["O", 0.7545, 0.7361, 0.5688], ["O", 0.3697, 0.1757, 0.5195], ["O", 0.0267, 0.8068, 0.9559], ["O", 0.0351, 0.7109, 0.5664], ["Mg", 0.3762, 0.0808, 0.9257], ["Mg", 0.111, 0.085, 0.6688], ["O", 0.1372, 0.1736, 0.4388], ["O", 0.4729, 0.4844, 0.4837], ["Mg", 0.6218, 0.2822, 0.6015], ["O", 0.2707, 0.0584, 0.7874], ["O", 0.7903, 0.8616, 0.7437], ["Mg", 0.894, 0.8688, 0.9225], ["O", 0.3021, 0.8014, 0.786], ["Mg", 0.0172, 0.8577, 0.606], ["Mg", 0.755, 0.1015, 0.9029], ["Mg", 0.1136, 0.5831, 0.8773], ["O", 0.2972, 0.3664, 0.556], ["O", 0.7851, 0.8037, 0.482], ["Mg", 0.6434, 0.5007, 0.7471], ["Mg", 0.6846, 0.9748, 0.7127], ["Mg", 0.7451, 0.3276, 0.521], ["P", 0.5021, 0.029, 0.8516], ["O", 0.9376, 0.9508, 0.56], ["O", 0.9668, 0.3118, 0.7198], ["Mg", 0.9965, 0.2547, 0.4917], ["O", 0.426, 0.9084, 0.6216], ["O", 0.8181, 0.4833, 0.7398], ["Mg", 0.3485, 0.3422, 0.9237], ["P", 0.2714, 0.2269, 0.548], ["Mg", 0.2574, 0.5919, 0.6729], ["Mg", 0.6429, 0.8019, 0.7753], ["Mg", 0.7955, 0.4915, 0.4631], ["Mg", 0.661, 0.8484, 0.5318], ["O", 0.778, 0.4847, 0.9529], ["Mg", 0.5414, 0.1115, 0.5144], ["O", 0.1416, 0.2015, 0.5312], ["O", 0.9599, 0.0307, 0.7009], ["O", 0.1298, 0.1249, 0.9913], ["O", 0.5686, 0.4535, 0.5907], ["O", 0.3592, 0.7344, 0.6866], ["O", 0.153, 0.6414, 0.9875], ["Mg", 0.7446, 0.777, 0.6287], ["O", 0.5842, 0.6831, 0.6352], ["O", 0.8864, 0.2375, 0.5398], ["Mg", 0.2636, 0.8324, 0.8465], ["O", 0.792, 0.986, 0.9526], ["O", 0.3147, 0.4826, 0.9593], ["O", 0.2348, 0.9174, 0.5388], ["O", 0.1171, 0.5129, 0.6424], ["O", 0.6238, 0.1303, 0.445], ["Mg", 0.6735, 0.5958, 0.917], ["P", 0.9187, 0.3993, 0.7538], ["O", 0.0545, 0.1598, 0.8506], ["O", 0.2187, 0.3227, 0.8196], ["O", 0.558, 0.4302, 0.7003], ["Mg", 0.4803, 0.3952, 0.5381], ["O", 0.7334, 0.1496, 0.7151], ["P", 0.835, 0.6724, 0.8577], ["Mg", 0.9069, 0.3016, 0.5975], ["O", 0.154, 0.9456, 0.6298], ["P", 0.0038, 0.0277, 0.8438], ["O", 0.4148, 0.7403, 0.9586], ["O", 0.023, 0.4715, 0.7751], ["Mg", 0.41, 0.9457, 0.7701], ["P", 0.2814, 0.4459, 0.8308], ["O", 0.3351, 0.3466, 0.4411], ["Mg", 0.9093, 0.8311, 0.7874], ["Mg", 0.3712, 0.4002, 0.7137], ["O", 0.3557, 0.4454, 0.6494], ["Mg", 0.9774, 0.6025, 0.6163], ["O", 0.3013, 0.4566, 0.8786], ["O", 0.2711, 0.5456, 0.7325], ["O", 0.3767, 0.9779, 0.8698], ["O", 0.1079, 0.9345, 0.847], ["Mg", 0.8801, 0.3803, 0.9181], ["Mg", 0.8972, 0.782, 0.535], ["Mg", 0.8104, 0.0823, 0.5629], ["O", 0.6313, 0.4009, 0.7998], ["O", 0.2826, 0.166, 0.5924], ["O", 0.545, 0.9475, 0.8154], ["O", 0.1979, 0.5558, 0.821], ["Mg", 0.0836, 0.3509, 0.6711], ["O", 0.0077, 0.2183, 0.6395], ["O", 0.5184, 0.1922, 0.6427], ["Mg", 0.8899, 0.1315, 0.7483], ["Mg", 0.2831, 0.881, 0.666], ["Mg", 0.1713, 0.915, 0.7605], ["O", 0.2857, 0.9658, 0.9615], ["O", 0.48, 0.9768, 0.4741], ["O", 0.6213, 0.6283, 0.9814]]}, "structure_after_r2scan": {"lattice_angstrom": [[10.88, 0.0, 0.0], [0.0, 10.88, 0.0], [0.0, 0.0, 31.848]], "sites_fractional": [["Si", 0.0358, 0.0557, 0.4288], ["Si", 0.2489, 0.2512, 0.4125], ["Si", 0.0266, 0.504, 0.4244], ["Si", 0.2231, 0.7187, 0.4312], ["Si", 0.5261, 0.0205, 0.4269], ["Si", 0.7216, 0.2322, 0.4225], ["Si", 0.4438, 0.4523, 0.4335], ["Si", 0.7493, 0.7446, 0.4341], ["Si", 0.1244, 0.3801, 0.3753], ["Si", 0.3822, 0.1157, 0.3814], ["Si", 0.1275, 0.8817, 0.3915], ["Si", 0.3718, 0.6188, 0.3893], ["Si", 0.6059, 0.3758, 0.386], ["Si", 0.876, 0.1282, 0.3842], ["Si", 0.6328, 0.8727, 0.3878], ["Si", 0.8798, 0.6296, 0.3871], ["Si", 0.995, 0.2494, 0.3391], ["Si", 0.2487, 0.9938, 0.3421], ["Si", 0.0042, 0.7559, 0.344], ["Si", 0.256, 0.5074, 0.3394], ["Si", 0.4988, 0.2488, 0.3399], ["Si", 0.7523, 0.9978, 0.3423], ["Si", 0.5001, 0.7476, 0.345], ["Si", 0.7465, 0.5017, 0.3445], ["Si", 0.125, 0.125, 0.2989], ["Si", 0.375, 0.375, 0.2989], ["Si", 0.125, 0.625, 0.2989], ["Si", 0.375, 0.875, 0.2989], ["Si", 0.625, 0.125, 0.2989], ["Si", 0.875, 0.375, 0.2989], ["Si", 0.625, 0.625, 0.2989], ["Si", 0.875, 0.875, 0.2989], ["Si", 0.0, 0.0, 0.2562], ["Si", 0.25, 0.25, 0.2562], ["Si", 0.0, 0.5, 0.2562], ["Si", 0.25, 0.75, 0.2562], ["Si", 0.5, 0.0, 0.2562], ["Si", 0.75, 0.25, 0.2562], ["Si", 0.5, 0.5, 0.2562], ["Si", 0.75, 0.75, 0.2562], ["Si", 0.125, 0.375, 0.2135], ["Si", 0.375, 0.125, 0.2135], ["Si", 0.125, 0.875, 0.2135], ["Si", 0.375, 0.625, 0.2135], ["Si", 0.625, 0.375, 0.2135], ["Si", 0.875, 0.125, 0.2135], ["Si", 0.625, 0.875, 0.2135], ["Si", 0.875, 0.625, 0.2135], ["Si", 0.0, 0.25, 0.1708], ["Si", 0.25, 0.0, 0.1708], ["Si", 0.0, 0.75, 0.1708], ["Si", 0.25, 0.5, 0.1708], ["Si", 0.5, 0.25, 0.1708], ["Si", 0.75, 0.0, 0.1708], ["Si", 0.5, 0.75, 0.1708], ["Si", 0.75, 0.5, 0.1708], ["Si", 0.125, 0.125, 0.1281], ["Si", 0.375, 0.375, 0.1281], ["Si", 0.125, 0.625, 0.1281], ["Si", 0.375, 0.875, 0.1281], ["Si", 0.625, 0.125, 0.1281], ["Si", 0.875, 0.375, 0.1281], ["Si", 0.625, 0.625, 0.1281], ["Si", 0.875, 0.875, 0.1281], ["Si", 0.997, 0.0006, 0.0863], ["Si", 0.2502, 0.2535, 0.085], ["Si", 0.9985, 0.5001, 0.0838], ["Si", 0.2533, 0.7495, 0.0873], ["Si", 0.502, 0.9946, 0.0848], ["Si", 0.7492, 0.2523, 0.0839], ["Si", 0.5038, 0.4934, 0.0863], ["Si", 0.7492, 0.7526, 0.0828], ["Si", 0.1255, 0.377, 0.0403], ["Si", 0.3762, 0.1229, 0.0447], ["Si", 0.1259, 0.874, 0.0465], ["Si", 0.3787, 0.6203, 0.0472], ["Si", 0.6208, 0.3736, 0.0386], ["Si", 0.8741, 0.1235, 0.0423], ["Si", 0.6195, 0.8711, 0.0371], ["Si", 0.8758, 0.6276, 0.0391], ["Si", 0.0198, 0.2266, 0.0005], ["Si", 0.2275, 0.0191, 0.0048], ["Si", 0.0329, 0.7344, 0.0006], ["Si", 0.2435, 0.5226, 0.0017], ["Si", 0.5167, 0.2172, 0.9986], ["Si", 0.7341, 0.0192, 0.9982], ["Si", 0.5015, 0.7198, 0.9979], ["Si", 0.7255, 0.5244, 0.9983], ["O", 0.9498, 0.0086, 0.7983], ["Mg", 0.2822, 0.147, 0.7337], ["O", 0.9014, 0.9942, 0.8761], ["Mg", 0.0342, 0.3425, 0.825], ["O", 0.632, 0.1258, 0.9867], ["O", 0.8793, 0.2993, 0.79], ["Mg", 0.5159, 0.813, 0.6711], ["Mg", 0.3773, 0.6076, 0.9117], ["Mg", 0.5727, 0.0256, 0.6167], ["Mg", 0.5828, 0.6166, 0.4974], ["Mg", 0.1291, 0.614, 0.7651], ["O", 0.1161, 0.6155, 0.439], ["O", 0.5273, 0.8839, 0.73], ["O", 0.3022, 0.6491, 0.5806], ["O", 0.2348, 0.9896, 0.709], ["Mg", 0.4925, 0.2858, 0.7938], ["O", 0.5064, 0.7566, 0.5281], ["O", 0.7166, 0.5044, 0.5171], ["O", 0.9155, 0.7602, 0.647], ["Mg", 0.7182, 0.5526, 0.5763], ["O", 0.6678, 0.9202, 0.654], ["O", 0.0424, 0.776, 0.7508], ["O", 0.4632, 0.1571, 0.8358], ["O", 0.4474, 0.2285, 0.9535], ["Mg", 0.4562, 0.7334, 0.5891], ["O", 0.551, 0.6408, 0.7709], ["Mg", 0.0849, 0.2467, 0.9054], ["O", 0.2247, 0.248, 0.6869], ["Mg", 0.7573, 0.358, 0.8352], ["Mg", 0.5224, 0.5123, 0.6458], ["O", 0.7864, 0.5338, 0.8596], ["O", 0.9708, 0.681, 0.8499], ["Mg", 0.5793, 0.2421, 0.6989], ["O", 0.4365, 0.2372, 0.7392], ["O", 0.7929, 0.7281, 0.8985], ["O", 0.5879, 0.2594, 0.5393], ["Mg", 0.1937, 0.7292, 0.5408], ["O", 0.7596, 0.1814, 0.6138], ["Mg", 0.3857, 0.6829, 0.7458], ["O", 0.9853, 0.0542, 0.4765], ["O", 0.7801, 0.3056, 0.4617], ["O", 0.8556, 0.4719, 0.6029], ["Mg", 0.8508, 0.1439, 0.6648], ["O", 0.9765, 0.2704, 0.954], ["O", 0.9772, 0.4331, 0.4659], ["Mg", 0.2303, 0.7916, 0.947], ["O", 0.2656, 0.7459, 0.4787], ["Mg", 0.3461, 0.2569, 0.6405], ["Mg", 0.0752, 0.0181, 0.5283], ["O", 0.5289, 0.5861, 0.8826], ["O", 0.7872, 0.2633, 0.884], ["Mg", 0.9293, 0.8446, 0.7023], ["O", 0.5949, 0.0338, 0.8855], ["O", 0.6684, 0.6207, 0.4435], ["Mg", 0.25, 0.4906, 0.5977], ["O", 0.0301, 0.4125, 0.8823], ["O", 0.6335, 0.0095, 0.555], ["Mg", 0.26, 0.1426, 0.8398], ["O", 0.3977, 0.4445, 0.8054], ["O", 0.2345, 0.7104, 0.8923], ["Mg", 0.2816, 0.9801, 0.5904], ["Mg", 0.5438, 0.5463, 0.8244], ["Mg", 0.3755, 0.8634, 0.5028], ["O", 0.2531, 0.1966, 0.9005], ["O", 0.771, 0.737, 0.8193], ["O", 0.7501, 0.7359, 0.5679], ["O", 0.3605, 0.1659, 0.5187], ["O", 0.0223, 0.8017, 0.9551], ["O", 0.0313, 0.7089, 0.5654], ["Mg", 0.366, 0.0776, 0.9253], ["Mg", 0.1067, 0.0824, 0.6681], ["O", 0.1406, 0.1692, 0.4367], ["O", 0.4722, 0.4846, 0.4823], ["Mg", 0.6148, 0.2798, 0.6008], ["O", 0.2643, 0.0561, 0.7868], ["O", 0.7856, 0.8596, 0.7434], ["Mg", 0.8898, 0.8668, 0.9222], ["O", 0.2968, 0.7992, 0.7855], ["Mg", 0.012, 0.8557, 0.6051], ["Mg", 0.7549, 0.1001, 0.9023], ["Mg", 0.1079, 0.5832, 0.8761], ["O", 0.2951, 0.3622, 0.5548], ["O", 0.7841, 0.8015, 0.4809], ["Mg", 0.6394, 0.4968, 0.7462], ["Mg", 0.6794, 0.9713, 0.7118], ["Mg", 0.7379, 0.3267, 0.5207], ["P", 0.501, 0.0258, 0.8506], ["O", 0.932, 0.9498, 0.5591], ["O", 0.9636, 0.305, 0.7191], ["Mg", 0.9864, 0.2543, 0.4914], ["O", 0.4204, 0.9052, 0.6206], ["O", 0.8137, 0.4756, 0.738], ["Mg", 0.3401, 0.338, 0.9236], ["P", 0.2659, 0.2231, 0.5473], ["Mg", 0.2517, 0.5868, 0.6728], ["Mg", 0.6364, 0.7994, 0.7745], ["Mg", 0.7957, 0.4911, 0.4629], ["Mg", 0.6576, 0.849, 0.5309], ["O", 0.7737, 0.485, 0.9519], ["Mg", 0.5343, 0.11, 0.5142], ["O", 0.1347, 0.2023, 0.5311], ["O", 0.9558, 0.0284, 0.7001], ["O", 0.126, 0.1226, 0.9899], ["O", 0.5651, 0.4525, 0.59], ["O", 0.3534, 0.7301, 0.6851], ["O", 0.1499, 0.6393, 0.9873], ["Mg", 0.7402, 0.7751, 0.6279], ["O", 0.58, 0.6805, 0.6343], ["O", 0.8787, 0.236, 0.5398], ["Mg", 0.2624, 0.8312, 0.8464], ["O", 0.79, 0.9852, 0.9523], ["O", 0.3093, 0.4812, 0.9583], ["O", 0.2282, 0.9152, 0.5378], ["O", 0.113, 0.5098, 0.641], ["O", 0.6244, 0.1296, 0.4434], ["Mg", 0.67, 0.5972, 0.9163], ["P", 0.9144, 0.3928, 0.7529], ["O", 0.0465, 0.1586, 0.8495], ["O", 0.2147, 0.3188, 0.819], ["O", 0.5531, 0.4264, 0.6995], ["Mg", 0.4755, 0.3981, 0.5374], ["O", 0.7286, 0.1459, 0.7151], ["P", 0.8318, 0.668, 0.856], ["Mg", 0.9019, 0.3009, 0.5972], ["O", 0.1491, 0.942, 0.629], ["P", 0.0025, 0.0241, 0.8435], ["O", 0.4122, 0.7375, 0.9577], ["O", 0.0182, 0.4663, 0.7739], ["Mg", 0.4036, 0.9437, 0.7688], ["P", 0.2784, 0.4417, 0.8299], ["O", 0.3358, 0.3457, 0.4398], ["Mg", 0.9041, 0.8223, 0.7868], ["Mg", 0.3672, 0.3968, 0.7135], ["O", 0.3511, 0.4431, 0.6483], ["Mg", 0.9735, 0.6002, 0.6153], ["O", 0.305, 0.4514, 0.8772], ["O", 0.2655, 0.5417, 0.732], ["O", 0.3777, 0.9743, 0.8701], ["O", 0.1109, 0.9372, 0.849], ["Mg", 0.8763, 0.3808, 0.9175], ["Mg", 0.8934, 0.7798, 0.5343], ["Mg", 0.805, 0.0813, 0.5633], ["O", 0.6268, 0.3986, 0.7994], ["O", 0.2767, 0.163, 0.5919], ["O", 0.5388, 0.945, 0.8134], ["O", 0.1935, 0.5511, 0.8208], ["Mg", 0.0799, 0.3478, 0.6703], ["O", 0.0035, 0.2164, 0.6386], ["O", 0.5122, 0.1896, 0.642], ["Mg", 0.8855, 0.1238, 0.7485], ["Mg", 0.2781, 0.8782, 0.6655], ["Mg", 0.1646, 0.9125, 0.76], ["O", 0.2793, 0.9615, 0.961], ["O", 0.4796, 0.9755, 0.4728], ["O", 0.6178, 0.6274, 0.9809]]}, "definitions": "The barrier for holes is the channel's valence edge less the insulator's, and that for electrons is the insulator's conduction edge less the channel's. By our own rule, the glass's valence edge passes over one filled level for every 20 anions, which in oxides usually puts it 0.2 to 0.7 eV under the highest, and with nitrogen can put it further. Its conduction edge passes over up to as many empty levels that are spread over fewer than ten atoms.", "run_times": ["r²SCAN and HSE06 on the channel's crystal in our DFT code (8 atoms): 26 s on 16 vCPUs (Intel Xeon).", "melt, quench and vibrations of the glass with PET-MAD, 6 runs (129 atoms): 1,423 to 2,950 s each on 4 vCPUs (AMD EPYC, Intel Xeon).", "r²SCAN relaxation of the glass in our DFT code, 6 runs (129 atoms): 160 to 413 s each on 16 vCPUs (Intel Xeon).", "levels of the glass in our DFT code, once with HSE06 and twice with dielectric-dependent PBE0, 6 runs (129 atoms): 601 to 779 s each on 16 vCPUs (Intel Xeon).", "melt and quench of the insulator on the channel with PET-MAD, 10 runs (243 atoms): 564 to 1,978 s each on 16 vCPUs (AMD EPYC, Intel Xeon).", "r²SCAN relaxation of the stack in our DFT code, 10 runs (243 atoms): 98 to 463 s each on 16 vCPUs (AMD EPYC, Intel Xeon)."]}